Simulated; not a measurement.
{"formula": "Sr3Pt4Ge2", "space_group": "C2/m", "property": "orbital make-up of the electronic states", "method": {"name": "r²SCAN, with Löwdin's projections of the states", "program": "our DFT code", "known_error": "In our tests on 61 crystals, our DFT code and VASP agreed within 0.05 eV on a centre and 1 point on a share nine times in ten, but another choice of orbitals often changes a share by 10 to 60% of itself, and typically moves a centre by 0.1 eV, or by 0.3 for an early metal's d and 0.7 for a metal's p."}, "notes": ["Our DFT code projects the states on free atoms' orbitals, made orthogonal by Löwdin's method, and our own script averages over energy, so counts and shares are approximate.", "A shell's centre is the mean energy of the middle 80% of its filled states, over all its element's atoms, and its marks are the means around their 10% and 90% points. Its count includes its share of the bonds, so a formally empty shell has one too.", "Energies are from the Fermi level, and states are counted down to −12 eV, or −17 for Ge 4s and Ge 4p. A shell may have gaps between its marks, so its centre is a mean and needn't be a level. Weight in a distant band can pull a mark far out, and the centre too.", "Densities of states are of both spins, and are converged to about 5%, except beside narrow peaks and in dips. Those at the Fermi level are averaged over about 0.1 eV, so beside a steep edge they take in its tail.", "The rest of the states lies in shells that aren't named, such as most elements' outer s, or in no orbital, as between the atoms. Most metals' empty p shells aren't projected on, so their neighbours' counts and shares take in part of that weight.", "The empty d shell of Sr is projected on for the shares, and not for the counts.", "The d shell of Sr is wide enough to take in part of the neighbours' states, so its weight at the Fermi level can be too high.", "These states are calculated without spin–orbit coupling, which would split Pt 5d."], "values": {"filled_shells": {"Pt 5d": {"electrons_per_atom": 9.2, "centre_eV": -3.21, "lower_mark_eV": -4.9, "upper_mark_eV": -1.7}, "Ge 4s": {"electrons_per_atom": 1.6, "centre_eV": -9.01, "lower_mark_eV": -10.4, "upper_mark_eV": -2.5}, "Ge 4p": {"electrons_per_atom": 3.2, "centre_eV": -3.43, "lower_mark_eV": -5.8, "upper_mark_eV": -0.5}}, "states_at_the_fermi_level_per_eV_per_atom": 0.38, "mean_states_per_eV_per_atom_in_ranges_from_the_fermi_level": {"−1.5 to 0 eV": 0.44, "−0.3 to 0 eV": 0.45, "0 to 0.3 eV": 0.32, "0 to 1.5 eV": 0.44}, "shares_at_the_fermi_level_percent": {"Pt 5d": 29, "Ge 4p": 27, "Sr 4d": 22, "Ge 4s": 3, "the rest": 19}, "states_at_the_fermi_level_per_eV_per_atom_of_its_element": {"Sr 4d": 0.26, "Pt 5d": 0.25, "Ge 4s": 0.056, "Ge 4p": 0.46}}, "structure": {"cell": {"a": 11.527, "b": 4.301, "c": 9.147, "beta": 112.14}, "sites": [["Sr", "2a", 0, 0, 0], ["Sr", "4i", 0.3841, 0, 0.3071], ["Pt", "4i", 0.163, 0, 0.4279], ["Pt", "4i", 0.2777, 0, 0.9306], ["Ge", "4i", 0.3394, 0, 0.701]], "relaxed_in": "r²SCAN", "starting_structure": "a calculated one from the Alexandria database"}, "ground_state": {"method": "r²SCAN", "program": "our DFT code", "energy_above_hull_meV_per_atom": 77, "magnetic_order": "none"}, "notes_on_the_results": {"notes": ["Within 1.5 eV of the Fermi level the density of states, per eV and atom and averaged over about 0.1 eV, is highest (0.57) at +0.65 eV. Within 1.5 eV of the Fermi level it is lowest (0.31) at the lower end of that range."]}, "run_times": {"this_property": ["Our DFT code, r²SCAN single point with density of states, 2 runs (9 atoms, 9×9×9 k-mesh, 17×17×17 k-mesh for the density of states): 1.8 to 2.0 min each on 16 vCPUs (AMD EPYC).", "Of these, the runs added for the analysis of the shells (methods run: r²SCAN) used 31 vCPU-minutes.", "Of these, the runs added for the analysis of the Fermi level (methods run: r²SCAN) used 29 vCPU-minutes.", "A calculation may also rest on runs that weren't added for it."]}}